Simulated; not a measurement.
{"formula": "CoTiF6", "space_group": "R-3", "property": "electric field gradients and quadrupole couplings", "method": {"name": "r²SCAN+U (U = 2.3 eV on Co and 1.4 eV on Ti)", "program": "dft", "known_error": "In our tests on 74 crystals, none a known magnet or with a U, 83 quadrupole couplings lay typically 10% from the measured ones, but small ones can be far off, and in four salts with nearly degenerate d orbitals Fe's Mössbauer splittings were mostly 1.6 to 3 times too large."}, "notes": ["The gradients are for atoms at rest. Vzz is the tensor's principal value of largest size. A coupling is the size of eQVzz/h, for the isotope's tabulated quadrupole moment Q (Stone, IAEA, INDC(NDS)-0833, 2021).", "The gradients are those of the magnetic state, whose order, uneven filling of the orbitals or slight distortion can give a site a gradient or an asymmetry that the structure's symmetry forbids. Where it makes a site's atoms differ, the largest is given. An NQR line leaves out the hyperfine field of that order, which would split it.", "The remaining notes are on the crystal's structure and ground state.", "In our tests on five chlorides and bromides, the gap in r²SCAN with a U was up to 1.5 eV too narrow. We have tested no fluoride, whose gap may be several eV too narrow.", "r²SCAN+U can choose the wrong magnetic order, or give one to a crystal that really has none."], "caution": "The crystal's structure or ground state is in some doubt; see the notes after the results.", "values": {"sites": {"Co": {"Vzz_1e21_V_per_m2": 9.03, "asymmetry": 0.0, "Vzz_axis": "along c", "isotope": "59Co", "quadrupole_coupling_size_MHz": 91.8, "highest_NQR_line_MHz": 19.7}, "Ti": {"Vzz_1e21_V_per_m2": -0.25, "asymmetry": 0.03, "isotope": "49Ti", "quadrupole_coupling_size_MHz": 1.51, "highest_NQR_line_MHz": 0.324}, "F": {"Vzz_1e21_V_per_m2": 8.73, "asymmetry": 0.12}}}, "structure": {"cell": {"a": 5.193, "c": 13.442}, "sites": [["Co", "3a", 0, 0, 0], ["Ti", "3b", 0, 0, 0.5], ["F", "18f", -0.0517, 0.2656, 0.4195]], "relaxed_in": "r²SCAN+U (U = 2.3 eV on Co and 1.4 eV on Ti)", "starting_structure": "a calculated one from the Open Quantum Materials Database"}, "ground_state": {"method": "r²SCAN+U", "program": "dft", "energy_above_hull_meV_per_atom": 0, "magnetic_order": "antiferromagnetic"}, "notes_on_the_results": {"notes": ["By Löwdin's projections, Co's d orbitals hold 7.15 electrons, and dxy + dx²−y² − (dxz + dyz)/2 − dz² is +0.34, with z along the axis of Vzz. These counts move charge from anions to cations, so they compare only between sites with like neighbours, and to about 0.03 electron. A positive imbalance makes Vzz more positive, but uneven p orbitals, which aren't counted, often outweigh it.", "The remaining notes are on the crystal's structure and ground state.", "The electrons with a U may settle in several states, and this is the lowest that a search found in this cell."]}, "run_times": {"this_property": ["r²SCAN+U single point with electric field gradients (16 atoms, 256 k-points, spin-polarised): 33 s on 16 vCPUs (Intel Xeon).", "r²SCAN+U single point (16 atoms, 256 k-points, spin-polarised): 28 s on 16 vCPUs (AMD EPYC).", "Together these used 16 vCPU-minutes."]}}